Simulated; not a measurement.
{"formula": "Sr2Ti4O9F2", "space_group": "C2/m", "property": "lattice thermal conductivity", "of": {"temperature_K": 300}, "method": {"name": "the phonons' Boltzmann equation with three-phonon, four-phonon and isotope scattering, and wave-like tunnelling between branches, on forces from r²SCAN", "program": "The DFT code, phono3py 4.13 and FourPhonon 1.3, with our own scripts for the force constants", "known_error": "In our test of r²SCAN near 300 K on 7 crystals with such strongly damped phonons, it was typically a factor of 1.4 from the measured value, and mostly too low."}, "notes": ["The crystal is taken as perfectly ordered, and any mixing of its elements on one kind of site, as in a solid solution, would usually lower the conductivity, and greatly if their masses differ widely.", "The conductivity is a mean over directions, for the perfect lattice as it is at 0 K, whether or not that survives to this temperature.", "The force constants were fitted to the forces in 82 randomly displaced supercells, with Born charges found by perturbation theory with r²SCAN.", "The strongest bonds set the cubic forces' share, which says little of a loosely held atom.", "The carriers' medians are weighted by the heat that each mode carries, and that of the free path needn't be the product of the other two. These medians follow whichever modes still carry the heat, so more scattering can raise them.", "Branches are counted from the lowest at each wavevector.", "The phonons' mesh has 450 wavevectors, and a listed mode's share of the heat is that of all its equivalent wavevectors together. The modes nearest Γ also stand for the longer waves that the mesh misses, so their shares, and those of the lowest frequencies, depend on the mesh.", "Tunnelling between branches is in the conductivity, and is left out of the shares of the heat and of the medians.", "An element's sites are numbered in the order in which the structure lists them.", "Wavevectors q are in the reciprocal axes of the conventional cell.", "The remaining notes are on the crystal's structure and ground state.", "In a wide-gap oxide of Ti, V, Nb, Ta, Mo or W, the gap in r²SCAN is typically 0 to 15% below the measured edge of absorption, by our tests."], "caution": "Some of these results are doubtful; see the notes after them.", "values": {"conductivity_W_per_m_K": 2.5, "conductivity_by_axis_W_per_m_K": {"a": 2.0, "b": 3.3, "c": 2.1}, "principal_conductivities_W_per_m_K": [2.0, 2.3, 3.3], "isotopically_pure_conductivity_W_per_m_K": 2.5, "conductivity_in_100_nm_grains_W_per_m_K": 2.2, "conductivity_by_axis_within_one_100_nm_grain_W_per_m_K": {"a": 1.8, "b": 2.9, "c": 1.9}, "frequency_below_which_heat_is_carried_in_100_nm_grains_cm-1": {"50%": 111, "90%": 414}, "percent_of_heat_by_the_lowest_three_branches_in_100_nm_grains": 43, "lattice_thermal_diffusivity_mm2_per_s": 0.96, "isochoric_heat_capacity_MJ_per_m3_K": 2.62, "heat_carriers": {"median_free_path_nm": 3.6, "median_speed_km_per_s": 2.9, "median_lifetime_ps": 2.0, "percent_of_heat_capacity_that_carries_half_the_heat": 1.5}, "frequency_below_which_heat_is_carried_cm-1": {"50%": 75, "90%": 390}, "percent_of_heat_by_frequency_cm-1": {"0 to 100": 55, "100 to 200": 15, "200 to 300": 9, "300 to 400": 11, "400 to 500": 4, "500 to 600": 2, "over 600": 3}, "percent_of_heat_by_branch": {"1": 18, "2": 20, "3": 13, "4": 2, "5": 3, "6": 2, "7 to 51": 41}, "modes_that_carry_the_most_heat": [{"branch": 3, "at": "q = (0, 1/15, 0)", "equivalent_wavevectors": 2, "frequency_cm-1": 47, "speed_km_per_s": 7.7, "lifetime_ps": 12, "percent_of_heat": 4.4}, {"branch": 1, "at": "q = (0, 1/15, 0)", "equivalent_wavevectors": 2, "frequency_cm-1": 21, "speed_km_per_s": 3.6, "lifetime_ps": 40, "percent_of_heat": 3.3}, {"branch": 2, "at": "q = (1/3, 0, −1/5)", "equivalent_wavevectors": 2, "frequency_cm-1": 28, "speed_km_per_s": 3.5, "lifetime_ps": 22, "percent_of_heat": 2.7}, {"branch": 3, "at": "q = (0, 0, 1/5)", "equivalent_wavevectors": 2, "frequency_cm-1": 51, "speed_km_per_s": 4.7, "lifetime_ps": 10, "percent_of_heat": 2.6}, {"branch": 2, "at": "q = (0, 1/15, 0)", "equivalent_wavevectors": 2, "frequency_cm-1": 27, "speed_km_per_s": 4.5, "lifetime_ps": 20, "percent_of_heat": 2.5}, {"branch": 1, "at": "q = (0, 1/15, 1/5)", "equivalent_wavevectors": 4, "frequency_cm-1": 36, "speed_km_per_s": 3.0, "lifetime_ps": 14, "percent_of_heat": 2.3}, {"branch": 2, "at": "q = (0, 0, 1/5)", "equivalent_wavevectors": 2, "frequency_cm-1": 40, "speed_km_per_s": 4.3, "lifetime_ps": 11, "percent_of_heat": 2.2}, {"branch": 2, "at": "q = (1/3, 1/15, −1/5)", "equivalent_wavevectors": 4, "frequency_cm-1": 37, "speed_km_per_s": 3.7, "lifetime_ps": 10, "percent_of_heat": 2.2}], "heat_capacity_weighted_anharmonic_linewidth_percent_of_frequency": 4.6, "cubic_forces_at_classical_thermal_displacements_percent_of_harmonic": 14, "four_phonon_percent_of_heat_carrying_phonons_scattering": 11, "tunnelling_percent_of_conductivity": 31}, "structure": {"cell": {"a": 14.772, "b": 3.815, "c": 10.285, "beta": 133.86}, "sites": [["Sr", "4i", 0.4175, 0, 0.1476], ["Ti", "4i", 0.1168, 0, 0.544], ["Ti", "4i", 0.1624, 0, 0.2296], ["O", "2a", 0, 0, 0], ["O", "4i", 0.0639, 0, 0.6643], ["O", "4i", 0.1117, 0, 0.3421], ["O", "4i", 0.3042, 0, 0.7608], ["O", "4i", 0.3529, 0, 0.4364], ["F", "4i", 0.2084, 0, 0.0576]], "relaxed_in": "r²SCAN", "starting_structure": "a guess, made by putting other elements into another crystal's structure, and relaxing or resizing it with learned potentials"}, "ground_state": {"method": "r²SCAN", "program": "dft", "energy_above_hull_meV_per_atom": 2, "magnetic_order": "none"}, "notes_on_the_results": {"notes": ["The direction of the lowest principal value lies 3° from a.", "The conductivity would be 10% higher without four-phonon scattering, and unchanged in the relaxation-time approximation.", "Our own correction for the longest sound waves, which phono3py's mesh samples poorly, gives 9% of the conductivity.", "The grains' walls are taken to scatter every phonon. The conductivity in grains includes 0.77 W/(m K) of tunnelling, which was calculated again with the walls' scattering added to the modes' widths. The values by axis within one grain include tunnelling.", "Tunnelling isn't calculated again for the mean values without four-phonon scattering and with one isotope of each element, but is held at 0.77 W/(m K).", "By the fitted force constants, the lowest optical mode at Γ is 79 cm⁻¹, with 38% of its kinetic energy on Sr, 35% on O (14% on O1 and 12% on O3), 15% on Ti and 12% on F; and the lowest mode of the waves that double the cell, at the zone-boundary point q = (1, 0, 0), is 51 cm⁻¹, moving the atoms mostly along c, with 71% of its kinetic energy on Sr and 17% on Ti (12% on Ti1). A mode can be low because its atoms are heavy, so these shares needn't show which atom is held most loosely.", "At 300 K its phonons are strongly damped. Heat then also shifts their frequencies, which is left out, and can change the value by a third or more.", "A separate calculation of its harmonic spectrum, by frozen waves, found no imaginary mode at its own wavevectors."]}, "run_times": {"this_property": ["Drawing of randomly displaced supercells: 2 s on 4 vCPUs (Intel Xeon).", "r²SCAN single point, 38 runs: from 20 s to 32 s (both of those: 68 atoms, 4 k-points) on 4 vCPUs (AMD EPYC), summing to 16 min.", "r²SCAN single point, 48 runs: from 10 s (51 atoms, 12 k-points) to 21 s (85 atoms, 8 k-points) on 16 vCPUs (AMD EPYC), summing to 11 min.", "r²SCAN DFPT permittivity and Born charges with their ground state (17 atoms, 48 k-points, further k-points of its own for the field's response): 11 s on 16 vCPUs (AMD EPYC).", "phono3py and FourPhonon, phonon Boltzmann transport with three-phonon scattering and randomly sampled four-phonon processes, after a fit of force constants to given forces (17 atoms, 450 three-phonon q-points): 5.7 min on 16 vCPUs (AMD EPYC).", "Together these used 5.7 vCPU-hours."]}}